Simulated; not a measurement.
{"material": "amorphous SiO₂/largely crystalline HfO₂ with an oxide layer of Ge, at 10.9×10¹⁴ cations/cm²", "family": "thinner and thicker dipole layers between amorphous silica and largely crystalline hafnia", "design": {"dopant": "Ge", "codopant": null, "share": 50, "cations": 12}, "added_cations_1e14_per_cm2": {"Ge": 10.88}, "method": "Learned potentials made this structure. NEP89 quenched the two films, and PET-MAD relaxed them, and then, with every mass set to 25 u, melted the middle of the stack at 5000 K, held it at 3200 K for 4.5 ps, cooled it to 1400 K in 9 ps and then to 100 K, and relaxed it. r²SCAN at 500 eV (PAW, Γ point, dipole correction) then relaxed it for up to 12 steps, towards 0.12 eV/Å. Atoms tagged 0 stayed where the potentials put them, and those tagged 2 moved as one body. The undoped stacks' and crystalline oxides' values were calculated beforehand in the DFT code, with the same PAW files. A threshold shift is the vacuum step of a blank, which is the same stack with a layer of HfO₂, less this stack's. The blank's layer has as many cations as this one. What HSE06 adds to the blank is taken from a blank with eight. No cell was tested for whether bonds still join the silica to the hafnia.", "check_against_measurements": "At this dose the method failed its check. With La, Al and Y, mean shifts from the blank were 0.37 V off, where predicting no shift gives 0.29, though the three came out in the measured order. From the stack with no layer, which wasn't the check's zero, they were 0.20 V off. The measured values were interpolated or scaled from other doses, and the other elements and quantities are unchecked at this one. No measured shift was compared for Ge.", "limits": "There is no silicon channel, gate metal or fixed charge, and the layer was put at the interface by hand. The potentials have no explicit long-range electrostatics. PET-MAD's energies favour large dipoles more than r²SCAN's do, so it probably exaggerates differences between layers. The slab's free faces can set its gap. The melt's height is fixed by an assumed volume for each oxide, which the added thickness mostly repeats.", "note": "This is one small glass. Its step scatters from glass to glass by 0.6 to 1.2 V, depending on the layer, so only the mean of many is a prediction. A state's shares are as the DFT code divides it among the atoms, and another division would give other shares.", "zero_of_the_shifts": "The blank only adds HfO₂ to HfO₂, which should shift nothing, yet its vacuum step lies 0.41 ± 0.05 V from that of the stack with no layer, for an unknown cause. So the zero of these shifts is unsure by about that much, and those from the blank were mostly more negative than the measured ones. This layer's mean shift is negative from the blank and positive from the stack with no layer, so the calculation doesn't show which way it moves a threshold.", "threshold_shift_of_all_cells_V": {"mean": -0.323, "standard_error": 0.074, "cells": 127, "mean_from_the_stack_with_no_layer": 0.088}, "r2SCAN": {"vacuum_step_hafnia_less_silica_eV": -2.504, "slab_gap_eV": 3.279, "highest_filled_state_shares": {"O": 0.95, "Si": 0.02, "Hf": 0.0, "Ge": 0.02}, "lowest_empty_state_shares": {"O": 0.56, "Si": 0.0, "Hf": 0.14, "Ge": 0.3}, "threshold_shift_V": 1.046, "largest_force_left_eV_per_angstrom": 0.119, "dopants": {"Ge": {"effective_coordination_number": 4.1, "oxygen_bond_angstrom": 1.762, "share_of_its_oxygens_on_Si": 0.3, "share_of_its_oxygens_on_Hf": 0.38}}, "Si_O_Si_bridges": 42, "oxygens_on_one_Si": 12, "O_O_bonds": 0}, "structure_from_the_learned_potentials": {"cell_angstrom": [10.5, 10.5, 30.0], "elements": "O O O O O O O O O Si O O Si Si O Si Si Si O O O O O O O Si O O O O O Si O O O O O O O O O O Si Si Si O Si O O O Si O O O Si Si O O Si Si Si O Si O Si Si O O Si O Si Si O Hf O O O O O O O Hf Hf O O O Hf Hf O Hf O O O Hf Hf O Hf O O O Hf O O O O O O Hf O O O O Hf O O Hf O Hf Hf O O O O Hf O Hf O O O O O Hf O Hf Hf O Hf Hf O Hf O Hf O O O O O Ge Ge O O Ge O Ge Ge Ge O O O O O O Ge Ge Ge O O O O Ge O O O O Ge Ge O O O O", "tags": "100100010010101110101101110110001101111000110010000000101110111110110000222121121221112121122211111112121211212221111122122112111222221221222122111111111111111111111111111111111111", "positions_angstrom": [[3.33, 2.695, 9.826], [7.977, 2.748, 6.675], [0.426, 9.484, 7.257], [2.462, 0.639, 12.791], [2.584, 2.646, 5.547], [4.185, 0.449, 6.008], [9.515, 9.741, 5.07], [1.829, 5.604, 9.796], [2.039, 4.202, 7.574], [7.746, 1.691, 7.87], [0.478, 9.737, 11.803], [6.371, 1.012, 7.414], [2.639, 1.33, 9.276], [0.568, 9.525, 5.631], [5.09, 4.295, 10.694], [5.373, 5.261, 9.461], [0.983, 6.398, 10.896], [9.56, 9.828, 8.045], [6.312, 10.188, 10.025], [1.297, 8.131, 5.133], [8.47, 5.879, 10.07], [3.766, 0.241, 9.509], [8.597, 4.931, 5.433], [0.283, 7.604, 10.096], [7.385, 2.095, 9.39], [2.808, 7.311, 13.249], [0.085, 3.268, 6.045], [1.123, 7.182, 16.765], [5.863, 6.581, 10.273], [8.351, 9.051, 7.29], [9.152, 0.88, 7.875], [5.559, 10.349, 6.666], [2.248, 3.372, 14.682], [10.468, 5.372, 11.621], [2.138, 6.81, 7.309], [1.4, 1.06, 10.268], [9.45, 9.618, 9.619], [5.485, 1.814, 11.268], [8.171, 5.859, 12.822], [9.245, 4.48, 8.017], [2.243, 1.184, 7.7], [7.773, 6.522, 7.384], [8.864, 5.182, 11.491], [3.723, 3.042, 14.074], [9.147, 3.828, 6.509], [1.614, 5.299, 5.251], [4.342, 2.952, 11.084], [8.038, 7.598, 5.048], [1.598, 0.23, 5.298], [6.657, 4.666, 8.644], [1.607, 3.85, 6.055], [4.051, 5.562, 8.567], [10.165, 6.702, 6.413], [6.602, 9.758, 5.527], [6.774, 1.135, 10.56], [1.216, 6.734, 5.974], [0.078, 1.81, 12.386], [3.549, 5.96, 17.108], [4.903, 9.645, 9.451], [2.69, 1.112, 6.13], [5.124, 7.491, 11.378], [10.293, 7.207, 14.243], [10.048, 8.822, 10.873], [4.299, 8.498, 10.41], [1.156, 0.696, 11.851], [8.066, 5.465, 8.565], [3.581, 3.24, 12.469], [8.946, 8.234, 11.875], [8.619, 6.443, 6.012], [5.19, 9.317, 7.898], [2.451, 5.576, 8.322], [8.099, 9.102, 5.678], [5.602, 3.962, 23.135], [4.132, 7.463, 24.522], [2.837, 2.216, 24.897], [4.181, 2.161, 21.365], [5.279, 9.212, 24.948], [6.968, 5.605, 21.318], [7.42, 4.351, 19.209], [8.132, 3.964, 22.945], [9.578, 2.34, 20.905], [6.719, 5.712, 23.426], [1.468, 2.216, 23.422], [6.968, 2.204, 21.088], [7.137, 7.478, 19.506], [3.178, 9.042, 17.522], [1.469, 9.214, 23.42], [0.624, 5.686, 19.73], [0.03, 2.212, 24.949], [3.004, 0.367, 20.804], [4.29, 5.734, 20.927], [2.838, 9.217, 24.895], [2.836, 5.719, 24.896], [4.132, 0.462, 24.525], [8.484, 4.067, 20.854], [1.716, 2.076, 21.125], [3.237, 3.996, 20.896], [4.206, 1.592, 14.484], [1.899, 9.194, 21.276], [4.372, 9.247, 21.039], [5.876, 5.766, 19.563], [2.882, 7.464, 22.938], [1.797, 5.744, 21.36], [5.277, 5.712, 24.948], [6.405, 5.618, 17.385], [8.086, 5.715, 24.901], [7.945, 0.831, 16.328], [8.39, 4.944, 17.492], [0.352, 3.965, 23.136], [7.029, 9.297, 21.307], [0.353, 7.465, 23.135], [0.03, 9.214, 24.948], [9.383, 7.464, 24.528], [8.076, 3.586, 16.209], [5.367, 7.214, 14.935], [5.063, 5.622, 15.9], [0.277, 9.575, 17.307], [3.223, 7.554, 20.871], [4.131, 3.962, 24.526], [8.132, 0.464, 22.943], [9.927, 7.264, 19.124], [8.088, 2.216, 24.902], [8.134, 7.463, 22.943], [0.648, 2.332, 19.312], [9.609, 5.754, 21.105], [6.72, 2.214, 23.428], [4.843, 0.638, 19.46], [9.174, 6.566, 16.689], [2.388, 6.246, 14.458], [2.882, 0.465, 22.939], [5.604, 0.464, 23.136], [9.385, 0.463, 24.526], [0.353, 0.464, 23.132], [1.467, 5.716, 23.422], [8.549, 0.518, 20.784], [5.279, 2.213, 24.952], [6.72, 9.214, 23.425], [5.856, 9.182, 19.675], [5.606, 7.463, 23.134], [9.382, 3.964, 24.529], [8.088, 9.217, 24.9], [8.6, 7.634, 20.858], [2.88, 3.964, 22.941], [0.029, 5.714, 24.95], [1.176, 2.407, 17.368], [9.553, 9.356, 20.873], [1.721, 7.163, 12.085], [1.911, 10.299, 17.297], [0.807, 6.217, 15.241], [6.192, 8.269, 12.301], [7.319, 0.137, 19.108], [8.876, 2.13, 12.32], [4.908, 3.717, 19.507], [8.554, 0.092, 17.762], [8.763, 7.422, 13.391], [5.457, 2.152, 20.147], [9.604, 0.99, 18.852], [2.306, 0.365, 15.712], [7.914, 2.22, 13.786], [2.07, 7.093, 19.222], [1.999, 0.603, 18.939], [4.668, 7.532, 19.193], [2.747, 7.374, 17.629], [6.056, 8.543, 14.029], [0.991, 3.029, 15.777], [5.17, 9.957, 14.387], [8.012, 0.838, 11.553], [10.263, 1.981, 15.129], [8.381, 8.899, 17.479], [9.896, 7.978, 17.473], [9.892, 4.198, 18.934], [0.277, 4.676, 15.896], [2.887, 8.76, 13.921], [4.766, 4.102, 14.742], [8.551, 2.152, 15.369], [3.404, 0.002, 14.232], [4.138, 6.777, 12.458], [8.515, 3.615, 11.482], [1.898, 4.062, 19.42], [7.771, 8.391, 14.45]]}, "structure_after_r2SCAN": {"cell_angstrom": [10.5, 10.5, 30.0], "elements": "O O O O O O O O O Si O O Si Si O Si Si Si O O O O O O O Si O O O O O Si O O O O O O O O O O Si Si Si O Si O O O Si O O O Si Si O O Si Si Si O Si O Si Si O O Si O Si Si O Hf O O O O O O O Hf Hf O O O Hf Hf O Hf O O O Hf Hf O Hf O O O Hf O O O O O O Hf O O O O Hf O O Hf O Hf Hf O O O O Hf O Hf O O O O O Hf O Hf Hf O Hf Hf O Hf O Hf O O O O O Ge Ge O O Ge O Ge Ge Ge O O O O O O Ge Ge Ge O O O O Ge O O O O Ge Ge O O O O", "tags": "100100010010101110101101110110001101111000110010000000101110111110110000222121121221112121122211111112121211212221111122122112111222221221222122111111111111111111111111111111111111", "positions_angstrom": [[3.366, 2.695, 9.797], [7.977, 2.748, 6.675], [0.426, 9.484, 7.257], [2.498, 0.582, 12.783], [2.584, 2.646, 5.547], [4.185, 0.449, 6.008], [9.515, 9.741, 5.07], [1.834, 5.586, 9.797], [2.039, 4.202, 7.574], [7.746, 1.691, 7.87], [0.503, 9.718, 11.789], [6.371, 1.012, 7.414], [2.656, 1.332, 9.267], [0.568, 9.525, 5.631], [5.107, 4.31, 10.695], [5.376, 5.27, 9.453], [1.007, 6.397, 10.891], [9.56, 9.828, 8.045], [6.329, 10.187, 10.021], [1.297, 8.131, 5.133], [8.481, 5.875, 10.073], [3.783, 0.245, 9.513], [8.597, 4.931, 5.433], [0.299, 7.597, 10.096], [7.393, 2.101, 9.389], [2.854, 7.283, 13.227], [0.085, 3.268, 6.045], [1.163, 7.107, 16.714], [5.885, 6.59, 10.258], [8.351, 9.051, 7.29], [9.152, 0.88, 7.875], [5.559, 10.349, 6.666], [2.299, 3.31, 14.641], [10.492, 5.386, 11.635], [2.138, 6.81, 7.309], [1.43, 1.068, 10.278], [9.454, 9.612, 9.619], [5.515, 1.82, 11.264], [8.206, 5.843, 12.822], [9.245, 4.48, 8.017], [2.243, 1.184, 7.7], [7.773, 6.522, 7.384], [8.893, 5.174, 11.483], [3.779, 2.99, 14.037], [9.147, 3.828, 6.509], [1.614, 5.299, 5.251], [4.371, 2.953, 11.059], [8.038, 7.598, 5.048], [1.598, 0.23, 5.298], [6.657, 4.666, 8.644], [1.607, 3.85, 6.055], [4.051, 5.562, 8.567], [10.165, 6.702, 6.413], [6.602, 9.758, 5.527], [6.794, 1.132, 10.551], [1.216, 6.734, 5.974], [0.112, 1.775, 12.412], [3.614, 5.91, 17.09], [4.917, 9.65, 9.448], [2.69, 1.112, 6.13], [5.159, 7.498, 11.369], [10.334, 7.213, 14.225], [10.06, 8.817, 10.862], [4.322, 8.508, 10.421], [1.193, 0.67, 11.849], [8.066, 5.465, 8.565], [3.609, 3.222, 12.446], [8.959, 8.238, 11.87], [8.619, 6.443, 6.012], [5.19, 9.317, 7.898], [2.451, 5.576, 8.322], [8.099, 9.102, 5.678], [5.728, 3.951, 23.086], [4.258, 7.452, 24.474], [2.962, 2.205, 24.848], [4.294, 2.156, 21.35], [5.404, 9.202, 24.899], [7.085, 5.602, 21.276], [7.502, 4.328, 19.183], [8.257, 3.953, 22.896], [9.683, 2.317, 20.863], [6.844, 5.702, 23.377], [1.593, 2.205, 23.374], [7.062, 2.186, 21.043], [7.237, 7.457, 19.458], [3.249, 8.98, 17.452], [1.595, 9.204, 23.371], [0.708, 5.673, 19.686], [0.156, 2.202, 24.9], [3.109, 0.36, 20.757], [4.39, 5.712, 20.89], [2.963, 9.206, 24.846], [2.961, 5.708, 24.847], [4.258, 0.452, 24.476], [8.593, 4.048, 20.801], [1.829, 2.058, 21.074], [3.334, 3.979, 20.844], [4.274, 1.538, 14.424], [2.01, 9.184, 21.229], [4.474, 9.24, 21.006], [5.968, 5.754, 19.526], [3.008, 7.454, 22.889], [1.899, 5.745, 21.309], [5.402, 5.701, 24.899], [6.46, 5.576, 17.373], [8.212, 5.704, 24.853], [7.926, 0.844, 16.307], [8.442, 4.919, 17.456], [0.478, 3.954, 23.087], [7.133, 9.277, 21.263], [0.479, 7.454, 23.086], [0.156, 9.203, 24.899], [9.508, 7.453, 24.479], [8.108, 3.565, 16.184], [5.462, 7.111, 14.912], [5.118, 5.544, 15.882], [0.37, 9.523, 17.295], [3.322, 7.538, 20.807], [4.256, 3.951, 24.477], [8.258, 0.453, 22.894], [9.998, 7.246, 19.073], [8.214, 2.205, 24.854], [8.259, 7.452, 22.895], [0.741, 2.315, 19.247], [9.717, 5.738, 21.074], [6.845, 2.204, 23.379], [4.928, 0.63, 19.43], [9.214, 6.539, 16.658], [2.438, 6.203, 14.425], [3.007, 0.454, 22.89], [5.73, 0.454, 23.087], [9.51, 0.452, 24.478], [0.479, 0.453, 23.083], [1.593, 5.705, 23.373], [8.652, 0.502, 20.726], [5.404, 2.202, 24.904], [6.846, 9.203, 23.376], [5.946, 9.164, 19.642], [5.732, 7.452, 23.086], [9.508, 3.953, 24.48], [8.213, 9.206, 24.852], [8.696, 7.613, 20.802], [3.005, 3.954, 22.892], [0.155, 5.704, 24.901], [1.272, 2.448, 17.331], [9.647, 9.341, 20.819], [1.768, 7.154, 12.066], [1.992, 10.248, 17.26], [0.843, 6.17, 15.166], [6.217, 8.278, 12.304], [7.4, 0.113, 19.071], [8.921, 2.114, 12.283], [4.989, 3.692, 19.462], [8.596, 0.091, 17.704], [8.8, 7.411, 13.374], [5.548, 2.138, 20.109], [9.672, 0.994, 18.776], [2.354, 0.346, 15.686], [7.968, 2.238, 13.749], [2.156, 7.069, 19.164], [2.084, 0.577, 18.884], [4.763, 7.521, 19.185], [2.774, 7.325, 17.54], [6.094, 8.492, 14.04], [1.031, 2.986, 15.716], [5.181, 9.854, 14.509], [8.039, 0.828, 11.537], [10.29, 1.894, 15.176], [8.456, 8.897, 17.414], [9.951, 7.957, 17.416], [9.965, 4.185, 18.899], [0.292, 4.626, 15.781], [2.919, 8.717, 13.923], [4.817, 4.037, 14.726], [8.578, 2.133, 15.335], [3.45, -0.044, 14.222], [4.19, 6.762, 12.449], [8.579, 3.602, 11.459], [1.97, 4.046, 19.396], [7.813, 8.373, 14.442]]}, "run_times": ["melt and quench of 2 cells with the learned potential PET-MAD, 64 runs (180 atoms): 3,212 to 9,440 s each on 4 vCPUs (AMD EPYC, Intel Xeon).", "r²SCAN relaxation, 128 runs (180 atoms): 86 to 940 s each on 16 vCPUs (AMD EPYC, Intel Xeon).", "HSE06 single point, 4 runs (180 atoms): 495 to 1,134 s each on 16 vCPUs (AMD EPYC)."]}